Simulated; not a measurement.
{"formula": "MnRuSi2", "space_group": "P4/mmm", "property": "electric field gradients and quadrupole couplings", "method": {"name": "r²SCAN", "program": "dft", "known_error": "In our tests on 74 crystals, none a known magnet or with a U, 83 quadrupole couplings lay typically 10% from the measured ones, but small ones can be far off, and in four salts with nearly degenerate d orbitals Fe's Mössbauer splittings were mostly 1.6 to 3 times too large."}, "notes": ["The gradients are for atoms at rest. Vzz is the tensor's principal value of largest size. A coupling is the size of eQVzz/h, for the isotope's tabulated quadrupole moment Q (Stone, IAEA, INDC(NDS)-0833, 2021).", "The gradients are those of the magnetic state, whose order, uneven filling of the orbitals or slight distortion can give a site a gradient or an asymmetry that the structure's symmetry forbids. Where it makes a site's atoms differ, the largest is given. An NQR line leaves out the hyperfine field of that order, which would split it.", "The remaining notes are on the crystal's structure and ground state.", "r²SCAN can give a metal moments that are too large, or that the real one lacks, and can choose the wrong order."], "caution": "Some of these results are doubtful; see the notes after them.", "structure": {"cell": {"a": 2.846, "c": 5.669}, "sites": [["Mn", "1a", 0, 0, 0], ["Ru", "1b", 0, 0, 0.5], ["Si", "2h", 0.5, 0.5, 0.233]], "relaxed_in": "r²SCAN", "starting_structure": "a calculated one from the Alexandria database"}, "values": {"sites": {"Mn": {"Vzz_1e21_V_per_m2": 0.63, "asymmetry": 0.0, "Vzz_axis": "along c", "isotope": "55Mn", "quadrupole_coupling_size_MHz": 5.03, "highest_NQR_line_MHz": 1.51}, "Ru": {"Vzz_1e21_V_per_m2": 0.54, "asymmetry": 0.0, "isotope": "101Ru", "quadrupole_coupling_size_MHz": 6.03, "highest_NQR_line_MHz": 1.81}, "Si": {"Vzz_1e21_V_per_m2": 0.11, "asymmetry": 0.0}}}, "ground_state": {"method": "r²SCAN", "program": "dft", "energy_above_hull_meV_per_atom": 129, "magnetic_order": "ferromagnetic"}, "notes_on_the_results": {"notes": ["By Löwdin's projections, Mn's d orbitals hold 6.25 electrons, and dxy + dx²−y² − (dxz + dyz)/2 − dz² is +0.01, with z along the axis of Vzz. These counts move charge from anions to cations, so they compare only between sites with like neighbours, and to about 0.03 electron. A positive imbalance makes Vzz more positive, but uneven p orbitals, which aren't counted, often outweigh it.", "At Ru and Si, a coarser mesh of k-points may change the gradient by up to a quarter, or by 0.04 × 10²¹ V/m² where it is small."]}, "run_times": {"this_property": ["r²SCAN single point with electric field gradients, 2 runs (4 atoms, spin-polarised): 27 s (8,000 k-points) and 43 s (21,866 k-points) on 16 vCPUs (AMD EPYC).", "r²SCAN single point (4 atoms, 4,608 k-points, spin-polarised): 57 s on 4 vCPUs (AMD EPYC).", "Together these used 22 vCPU-minutes."]}}